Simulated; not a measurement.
{"fragment": "Al(CH3CH(CH2)CH3)3F", "formula": "AlC12H27F", "abbreviations": {"CH3CH(CH2)CH3": "isobutyl, C4H9"}, "face": "D0₂₃-ZrAl₃(110)", "about": "Part of a network of reactions for the thermal atomic layer deposition of ZrAl3 on itself. The slab was cut from the crystal at rev-vdW-DF2's lattice (a = 4.007, c = 17.296 Å), and is 8.6 Å thick, with its lowest 57% of atoms held and Al outermost. In rev-vdW-DF2 it had the lowest surface energy of 26 endings of 5 low-index faces that aren't polar, each in its smallest cell, at chemical potentials midway between those of the film's equilibria with its two neighbouring solids. In rev-vdW-DF2's tests of this slab with Cl, CO and an adatom, a finer k-mesh than the energies' moved an energy of adsorption by up to 0.03 eV (1.9%), a wider cell (where the site was the same) by 0.01 eV (0.7%), and more held layers by 0.05 eV (3.6%), where the percentages are of those energies' mean size. The film is taken to be this form of the crystal, though it may grow in another, or be amorphous.", "method": "Plane-wave PAW DFT. rev-vdW-DF2 made the structures and vibrations, from starts that learned potentials proposed, and r²SCAN+rVV10, optB88-vdW and RPBE are single points on those structures. optB88-vdW is close kin to rev-vdW-DF2, so their agreement shows little, and RPBE has no dispersion, so it binds large fragments too weakly. A star marks what is adsorbed. Each fragment is alone in its cell on a clean face, where a film that grows is crowded and rough. Energies are electronic, with no zero-point energy unless they say so. The slab is Al110Zr30, with its lowest 80 atoms held, in a cell of 2.45 nm² by 27.5 Å, with a dipole correction. Its k-mesh is 2×2 shifted for structures and 2×2 shifted for energies, which are extrapolated from a Gaussian smearing of 0.2 eV. Each energy had a search for lower electronic states. rev-vdW-DF2's also tested for a magnet, and the other methods have spin only where it found one. Free molecules and solids were relaxed in rev-vdW-DF2 too, in cells and meshes of their own, and each method has one cutoff for them and the slab. Atoms count as bonded within 1.22 times the sum of their covalent radii plus 0.1 Å, and hollows of different stacking aren't told apart. Wavenumbers are with the slab held still, so by the reduced mass the stretch of a bond to one of its atoms is too low, by up to about half where that atom is much the lighter.", "search": "The learned potential PET-MAD relaxed 112 starts, which were made by docking it at random sites. It then tried 96 changes to the lowest. Another learned potential relaxed 144 more starts. DFT relaxed 4 of the proposed structures.", "known_errors": ["Against 9 binding energies of H, O and small molecules on Ru, Rh and Ir, derived from measurements, the mean absolute error was 0.33 eV (29% of the mean size) in rev-vdW-DF2, 0.49 (43%) in r²SCAN+rVV10, 0.33 (29%) in optB88-vdW and 0.29 (25%) in RPBE. In rev-vdW-DF2, all of them were too strong. RPBE's error is mostly that of NH₃ and two alkanes, which it binds too weakly or not at all. In rev-vdW-DF2, 7 differences between them of over 0.2 eV (0.61 on average) were 25% off, and 100% had the right sign. So rev-vdW-DF2 missed our pass mark (0.2 eV and 25%, with differences under 50% off and 85% right in sign). Trends between faces are barely tested. No measured case had a halogen, a precursor or a large ligand, or was on Mo or a compound.", "In all 26 whole reactions that were checked against tabulated enthalpies (of metal halides, carbonyls and RuO₄), all four methods put the way from the gaseous precursor to the film too far uphill, by a mean 1.6 to 1.9 eV a molecule (47% to 57% of the mean size). Their spread doesn't show this error, and how it's shared among the steps is unknown.", "A random 75 early fragments were searched again, about three times as hard and from another seed. In rev-vdW-DF2 that found a state over 0.1 eV lower (3% of a mean formation energy) in 6 of them, by at most 0.8 eV. The larger ones among them had had about 50 to 65 starts on PET-MAD, where later ones have 112."], "first_starts_that_became_something_else_on_PET-MAD": {"Al(CH3CH(CH2)CH3)2F* + CH3CH(CH2)CH3*": 17, "Al(CH3CH(CH2)CH3)F* + 2 CH3CH(CH2)CH3*": 2, "Al(CH3CH(CH2)CH3)3* + F*": 1}, "formation_energy_eV": {"reaction": "Al(solid) + 12 CH4(g) + HF(g) → Al(CH3CH(CH2)CH3)3F* + 11 H2(g)", "rev-vdW-DF2": 4.35, "r²SCAN+rVV10": 5.11, "optB88-vdW": 3.8, "RPBE": 7.91, "range": "4.11 eV, 78% of their mean size (1.31 eV without RPBE)", "signs": "agree"}, "in_rev-vdW-DF2": {"bonded": "C to 1 Al; F to 1 Al", "bonds_to_the_slab_Å": {"C28–Al(s)": [2.48], "F41–Al(s)": [1.81]}, "own_bonds_Å": {"Al1–C2": 1.99, "C2–C5": 1.54, "C5–C7": 1.53, "C5–C11": 1.53, "Al1–C15": 1.99, "C15–C18": 1.54, "C18–C20": 1.53, "C18–C24": 1.53, "Al1–C28": 2.06, "C28–C31": 1.52, "C31–C33": 1.53, "C31–C37": 1.53, "Al1–F41": 1.88}, "bader_charge_e": -1.03, "bader_charges_e": {"Al1": 2.32, "C2": -0.65, "C5": 0.08, "C7": 0.01, "C11": 0.02, "C15": -0.66, "C18": 0.09, "C20": 0.03, "C24": 0.02, "C28": -0.67, "C31": 0.08, "C33": 0.03, "C37": 0.03, "F41": -0.95}, "work_function_eV": {"clean": 4.21, "with_it": 4.31}, "largest_move_of_a_slab_atom_Å": 0.15, "poses_and_their_eV_above_it_on_the_structures_mesh": [["C to 1 Al; F to 1 Al", 0.0], ["C to 1 Al; F to 1 Al", 0.08], ["F to 1 Al", 0.13], ["F to 1 Al", 0.18]], "structure_Å": "Al1 0.00 0.00 3.49; C2 1.26 1.48 3.93; H3 1.49 1.47 5.02; H4 0.75 2.44 3.76; C5 2.60 1.49 3.16; H6 2.36 1.43 2.07; C7 3.39 2.78 3.38; H8 3.67 2.88 4.45; H9 2.80 3.66 3.11; H10 4.32 2.79 2.79; C11 3.46 0.27 3.49; H12 3.73 0.27 4.55; H13 4.39 0.26 2.90; H14 2.93 -0.68 3.28; C15 -0.17 -1.60 4.65; H16 -1.02 -1.48 5.36; H17 0.73 -1.62 5.29; C18 -0.31 -2.98 3.96; H19 0.51 -3.08 3.22; C20 -0.18 -4.13 4.96; H21 0.78 -4.08 5.50; H22 -0.98 -4.09 5.71; H23 -0.23 -5.11 4.46; C24 -1.63 -3.10 3.20; H25 -1.74 -4.10 2.75; H26 -1.71 -2.36 2.38; H27 -2.49 -2.94 3.87; C28 -1.64 0.71 2.48; H29 -1.91 -0.23 1.94; H30 -1.05 1.43 1.86; C31 -2.87 1.37 3.10; H32 -3.54 1.76 2.28; C33 -3.70 0.36 3.89; H34 -3.12 -0.05 4.73; H35 -4.61 0.83 4.29; H36 -4.01 -0.48 3.25; C37 -2.48 2.59 3.94; H38 -1.86 2.29 4.80; H39 -1.90 3.31 3.34; H40 -3.37 3.10 4.32; F41 0.68 -0.73 1.90; Al(s) -1.85 0.73 0.02; Al(s) 0.75 -0.85 0.10"}, "run_times": ["a search for a fragment's poses with the learned potential PET-MAD (181 atoms): 1,618 s on 16 vCPUs (AMD EPYC).", "relaxations with a learned potential, and not DFT (181 atoms): 58 s on one shared H100.", "rev-vdW-DF2 relaxation of a slab, 5 runs (140 to 181 atoms): 65 to 804 s each on 16 vCPUs (AMD EPYC, Intel Xeon).", "rev-vdW-DF2 single point on a slab, with a search for lower electronic states, 3 runs (140 to 181 atoms): 54 to 376 s each on 16 vCPUs (AMD EPYC).", "r²SCAN+rVV10 single point on a slab, with a search for lower electronic states, 2 runs (140 to 181 atoms): 169 to 318 s each on 16 vCPUs (AMD EPYC, Intel Xeon).", "optB88-vdW single point on a slab, with a search for lower electronic states, 2 runs (140 to 181 atoms): 73 to 87 s each on 16 vCPUs (AMD EPYC, Intel Xeon).", "RPBE single point on a slab, with a search for lower electronic states, 2 runs (140 to 181 atoms): 33 to 125 s each on 16 vCPUs (AMD EPYC, Intel Xeon).", "rev-vdW-DF2 force constants of an adsorbate by finite differences in the DFT code, 7 runs (181 atoms): 1,011 to 3,814 s each on 16 vCPUs (AMD EPYC, Intel Xeon)."]}